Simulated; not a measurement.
{"formula": "MgMn2FeC", "space_group": "P4/mmm", "property": "relaxed structure and formation energy", "method": {"name": "r²SCAN", "program": "dft", "known_error": "On magnetic metals in our tests, it missed measured formation enthalpies by 0.08 eV per atom and volumes by 2% on average. Its competing phases and elements may have used any of our builds. Put on one zero, their energies agreed within 0.13 meV per atom in nine of ten, but about one magnetic run in fifty ended in another state."}, "notes": ["A learned potential took the relaxation's first steps, and DFT finished it. No distortion of lower symmetry was looked for, except any that an order of spins or orbitals brings, so the crystal may be unstable against one.", "The hull is built from a list of measured and predicted phases of these elements, in the same method. Most of those were relaxed by a learned potential and then loosely by DFT, which in a few left the potential's cell as it was.", "In our tests the cohesive energies of 22 transition metals missed by 0.4 eV per atom on average, and a compound carries its elements' errors in proportion.", "The states at the Fermi level are averaged over about 0.1 eV.", "Our list of phases has no other structure of this formula, so none was compared.", "r²SCAN puts the magnetic metals Cr, Fe and Co too low in energy beside many of their compounds, so one that has been made can seem unstable, most of all where that element is among its competing phases. In our tests, the formation energies of CoSb, Co₂P, Zr₂Co, HfCo₂, FeGe, FeSi and Cr₃Si lay about 0.1 to 0.2 eV per atom above measured ones, but those of Pt's alloys with Cr or Fe (CrPt₃, FePt, FePt₃ and Fe₃Pt) lay about as far below.", "A non-collinear magnetic order, of which none was calculated, may be lower.", "r²SCAN can give a metal moments that are too large, or that the real one lacks, and can choose the wrong order.", "r²SCAN's large moments on Mn made several metals' volumes over 5% too large in our tests."], "caution": "Some of these results are doubtful; see the notes after them.", "values": {"formation_energy_eV_per_atom": 0.007, "energy_above_hull_meV_per_atom": 53, "cohesive_energy_eV_per_atom": 4.08, "band_gap_eV": 0.0, "states_at_fermi_level_per_eV_per_atom": 0.49, "unenhanced_sommerfeld_coefficient_mJ_per_K2_per_mol_of_atoms": 1.15, "density_g_per_cm3": 5.3, "volume_Å3_per_atom": 12.67, "magnetic_order": "antiferromagnetic", "kind_of_order_is_decided_in_this_method": true, "net_moment_μB_per_formula_unit": 0.0, "dimensions_of_bonding": 3, "is_polar": false, "nearest_neighbours_Å": {"Fe–C": 1.93, "Mn–C": 2.03, "Mg–Mn": 2.8}, "neighbours": {"Mg": "8 Mn at 2.80 Å and 4 Fe at 2.86 Å [cuboctahedron]", "Mn": "2 C at 2.03 Å (180° apart), 4 Mg at 2.80 Å, 4 Fe at 2.80 Å and 4 Mn at 2.86 Å", "Fe": "2 C at 1.93 Å (180° apart), 8 Mn at 2.80 Å and 4 Mg at 2.86 Å", "C": "2 Fe at 1.93 Å and 4 Mn at 2.03 Å [CFe₂Mn₄ octahedron]"}, "shortest_distances_of_other_pairs_Å": {"Mg–Mg": 3.86, "Fe–Fe": 3.86}, "lowest_mixture_of_other_formulas": [{"formula": "Mn2C", "space_group": "Pnnm", "share_of_atoms": 0.6, "formation_energy_eV_per_atom": -0.077, "structure_is_by_analogy": true}, {"formula": "Fe", "share_of_atoms": 0.2}, {"formula": "Mg", "share_of_atoms": 0.2}], "energy_above_that_mixture_meV_per_atom": 53}, "structure": {"cell": {"a": 4.051, "c": 3.861}, "sites": [["Mg", "1a", 0, 0, 0], ["Mn", "2e", 0, 0.5, 0.5], ["Fe", "1c", 0.5, 0.5, 0], ["C", "1d", 0.5, 0.5, 0.5]], "relaxed_in": "r²SCAN", "before_relaxation": {"source": "a calculated one from the Alexandria database", "space_group": "P4/mmm", "cell": {"a": 3.934, "c": 3.816}, "sites": [["Mg", "1a", 0, 0, 0], ["Mn", "2e", 0, 0.5, 0.5], ["Fe", "1c", 0.5, 0.5, 0], ["C", "1d", 0.5, 0.5, 0.5]]}}, "notes_on_the_results": {"notes": ["The formation energy is relative to hcp Mg, antiferromagnetic δ-Mn (lower in r²SCAN than its usual form), ferromagnetic bcc Fe and graphite.", "In its magnetic order, a distortion strains the crystal by up to 0.9% and shifts atoms by up to 0.05 Å, which is averaged out in the structure that is given."]}, "run_times": {"relaxation_and_ground_state": ["The learned potential PET-OMat, first guess at the structure, which DFT may not use (5 atoms): 8 s on 4 vCPUs (Intel Xeon).", "r²SCAN single point, 20 runs (spin-polarised): from 8 s (5 atoms, 150 k-points) to 22 s (10 atoms, 252 k-points, light settings) on 4 vCPUs (AMD EPYC), summing to 4.1 min.", "r²SCAN single point, 5 runs (spin-polarised): from 7 s (10 atoms, 288 k-points, light settings) to 30 s (20 atoms, 405 k-points) on 16 vCPUs (AMD EPYC), summing to 77 s.", "r²SCAN relaxation (5 atoms, 640 k-points, spin-polarised, 8 steps): 27 s on 4 vCPUs (AMD EPYC).", "r²SCAN relaxation, 3 runs (spin-polarised): from 12 s (5 atoms, 1,296 k-points, 8 steps) to 69 s (20 atoms, 192 k-points, 8 steps) on 16 vCPUs (AMD EPYC), summing to 98 s.", "r²SCAN single point with band energies (20 atoms, 405 k-points, bands at 229 k-points, spin-polarised): 65 s on 16 vCPUs (AMD EPYC).", "Together these used 83 vCPU-minutes."]}}